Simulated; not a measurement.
{"formula": "BaNbF7", "space_group": "Pa-3", "property": "electric field gradients and quadrupole couplings", "method": {"name": "r²SCAN", "program": "dft", "known_error": "In our tests on 74 crystals, 83 quadrupole couplings of various elements lay typically 10% from the measured ones, and within 25% four times in five, though small ones can be far off."}, "notes": ["The gradients are for atoms at rest. Vzz is the tensor's principal value of largest size. A coupling is the size of eQVzz/h, for the isotope's tabulated quadrupole moment Q (Stone, IAEA, INDC(NDS)-0833, 2021). A site's number counts its element's sites in the structure's order.", "The remaining notes are on the crystal's structure and ground state.", "The gap of a halide in r²SCAN is typically 25 to 35% too narrow, by our tests."], "structure": {"cell": {"a": 9.902}, "sites": [["Ba", "4a", 0, 0, 0], ["Ba", "4b", 0.5, 0.5, 0.5], ["Nb", "8c", 0.2231, 0.2231, 0.2231], ["F", "8c", 0.3352, 0.3352, 0.3352], ["F", "24d", 0.0522, 0.117, 0.2555], ["F", "24d", 0.1001, 0.1355, 0.7738]], "relaxed_in": "r²SCAN", "starting_structure": "a guess, made by putting other elements into another crystal's structure, and relaxing or resizing it with learned potentials"}, "values": {"sites": {"Ba1": {"Vzz_1e21_V_per_m2": -0.68, "asymmetry": 0.0, "isotope": "137Ba", "quadrupole_coupling_size_MHz": 3.87, "highest_NQR_line_MHz": 1.93}, "Ba2": {"Vzz_1e21_V_per_m2": 1.38, "asymmetry": 0.0, "isotope": "137Ba", "quadrupole_coupling_size_MHz": 7.87, "highest_NQR_line_MHz": 3.94}, "Nb": {"Vzz_1e21_V_per_m2": -5.52, "asymmetry": 0.0, "Vzz_axis": "along ⟨111⟩ (towards a neighbouring F)", "isotope": "93Nb", "quadrupole_coupling_size_MHz": 42.7, "highest_NQR_line_MHz": 7.12}, "F1": {"Vzz_1e21_V_per_m2": 9.93, "asymmetry": 0.0}, "F2": {"Vzz_1e21_V_per_m2": 8.36, "asymmetry": 0.5}, "F3": {"Vzz_1e21_V_per_m2": 8.96, "asymmetry": 0.71}}}, "ground_state": {"method": "r²SCAN", "program": "dft", "energy_above_hull_meV_per_atom": 0, "magnetic_order": "none"}, "notes_on_the_results": {"notes": ["Among the atoms of Nb, Vzz lies along 4 different directions.", "By Löwdin's projections, Nb's d orbitals hold 2.64 electrons, and dxy + dx²−y² − (dxz + dyz)/2 − dz² is −0.03, with z along the axis of Vzz. These counts move charge from anions to cations, so they compare only between sites with like neighbours, and to about 0.03 electron. A positive imbalance makes Vzz more positive, but uneven p orbitals, which aren't counted, often outweigh it."]}, "run_times": {"this_property": ["r²SCAN single point with electric field gradients (72 atoms, 54 k-points): 27 s on 16 vCPUs (Intel Xeon).", "r²SCAN single point (72 atoms, 54 k-points): 44 s on 16 vCPUs (Intel Xeon).", "Together these used 19 vCPU-minutes."]}}